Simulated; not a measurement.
{"formula": "AgIn5S8", "space_group": "F-43m", "property": "point defect", "of": {"defect": "interstitial S"}, "method": {"name": "r²SCAN supercell at one k-point, searched from several starting structures in PBEsol, corrected for its size, and set against HSE06's band edges", "program": "VASP 6.6.1, with our DFT code for the band edges and the permittivity, and pydefect 0.10.1 for the correction"}, "notes": ["Charges from +4 to −2 were calculated, in a supercell of 56 atoms whose images lie 10.9 Å apart. There, at one mean-value k-point, away from Γ, VASP relaxed 25 defect structures with PBEsol, and then, with r²SCAN, the best at each charge that the defect held. A relaxation stops, often at its first step in the second functional, once it is predicted to gain under 4 meV more in the first or 8 meV in the second, and that gain is counted. One that runs out of steps may have up to 50 meV left. The size correction (after Kumagai and Oba) uses a static permittivity of 12.8, from our DFT code's perturbation theory with r²SCAN. That functional gives this crystal a direct gap of only 0.51 eV, so the permittivity is a rough one, from a coarse k-mesh that avoids the points of high symmetry.", "The remaining notes are on the crystal's structure and ground state.", "r²SCAN puts Cu's and Ag's filled d levels too high, so such a compound's gap is typically 0.6 to 1.1 eV too narrow, and can close."], "caution": "Some of these results are doubtful; see the notes after them.", "values": {"host_band_gap_eV": 0.95, "stable_charges": null, "transition_levels": [{"charges": "+3/+2", "above_valence_band_eV": null, "below_conduction_band_eV": null}, {"charges": "+2/+1", "above_valence_band_eV": null, "below_conduction_band_eV": null}, {"charges": "+1/0", "above_valence_band_eV": 0.57, "below_conduction_band_eV": 0.38}], "formation_energy_with_fermi_level_at_valence_band_top_eV": {"+4": 0.65, "+3": 0.35, "+2": null, "+1": 0.79, "0": 1.36, "-1": 3.23}, "formation_energy_with_fermi_level_in_mid_gap_eV": null, "growth_for_these_energies": {"favours_the_defect": "most", "chemical_potentials_from_elements_at_0_K_eV": {"S": 0.0}, "in_equilibrium_with": ["elemental S"]}, "opposite_growth": {"chemical_potentials_from_elements_at_0_K_eV": {"S": -1.04}, "in_equilibrium_with": ["elemental Ag", "solid InS from the Materials Project"], "adds_to_formation_energy_eV": 1.04}, "unpaired_electrons": {"+3": 1, "+2": 0, "+1": 1, "0": 0}}, "structure": {"cell": {"a": 10.882}, "sites": [["Ag", "4a", 0, 0, 0], ["In", "4c", 0.25, 0.25, 0.25], ["In", "16e", 0.6309, 0.6309, 0.6309], ["S", "16e", 0.3839, 0.3839, 0.3839], ["S", "16e", 0.8676, 0.8676, 0.8676]], "relaxed_in": "r²SCAN", "starting_structure": "a calculated one from the Materials Project"}, "ground_state": {"method": "r²SCAN", "program": "our DFT code", "energy_above_hull_meV_per_atom": 0, "magnetic_order": "none"}, "notes_on_the_results": {"notes": ["Aligned by the mean electrostatic potential, HSE06's valence-band top lies 0.45 eV below r²SCAN's, and its conduction-band bottom 0.08 eV above r²SCAN's, whose gap is 0.43 eV with the supercell's settings. Unless it is said below, a deep level stays put while those edges move, so its depth changes by that edge's shift.", "At a charge of 0, it has 1 S at 2.00 Å, and one S atom has moved 1.0 Å away from it. At a charge of +1, with one unpaired electron and 52% of the atoms' spin on two S, it has 1 S at 1.98 Å, and one S atom has moved 0.9 Å away from it. At a charge of +3, with one unpaired electron and 55% of the atoms' spin on two S and one Ag, it has 2 S at 2.05 Å and 1 Ag at 2.45 Å, and one Ag atom has moved 0.8 Å away from it.", "At a charge of +4 it or the atoms near it can rearrange, but the best such structure that was found misses being stable by 0.30 eV where it comes nearest: it has 3 S at 2.07 to 2.12 Å.", "The following capture's numbers are only for information, and aren't settled, since the energy of one of its two charges isn't. At a charge of +2 the defect can capture a hole from the valence-band top, which frees 0.57 eV. Its luminescence isn't settled, since with the atoms held the charge of +3 didn't stay on the defect, so these numbers are only for information. The atoms then move, by 12.6 amu^½ Å in mass-weighted distance, and give 0.71 eV to phonons, which is more than that, so it gives off no light. Of that relaxation, 0.04 eV is the correction for the cell's size, mostly for the ions' polarisation beyond it. The motion and its forces are only those within the cell. By the forces that set off that motion, the phonons' mean energy is 10 meV, and so the Huang–Rhys factor is 74. The two states' parabolas cross 0.01 eV up, which is the classical barrier to capture without light. Any error in HSE06's gap passes into these energies. This capture is at the level (+3/+2), 0.57 eV above the valence-band top and 0.38 eV below the conduction-band bottom. That isn't among the levels above, since the state at a charge of +2 misses being stable by 0.35 eV where it comes nearest. In that state, it has 2 S at 2.01 to 2.35 Å.", "The closed shell at a charge of +2 came out unstable beside a stable open one, from whose structure it wasn't started. So a lower form or spin of it may have been missed, and its energy and levels aren't settled. That charge may be the lowest in mid-gap, so the energy there isn't settled.", "These numbers aren't settled, and are only for information. The charges that came out stable are +3, +1 and 0. With the Fermi level at the valence-band top, the formation energy came out at 0.91 eV at a charge of +2. Counted from the valence-band top, the runs put the level (+3/+1) at 0.22 eV. In mid-gap the formation energy came out at 1.26 eV.", "With the Fermi level at the valence-band top, the formation energy is 5.30 eV at a charge of −2. By these runs that charge is never stable, and in a larger cell the defect may not keep it.", "At a charge of −1, where it isn't stable, the last carriers may be the band's own, which only so small a cell holds near the defect. The size correction reaches 2.5 eV, so the energy at a charge of +4 and +3 is less sure. Each charge's spin was chosen at a k-point that splits degenerate levels, and in PBEsol unless another came close there, so a higher one may be the true one. Only its likeliest places were calculated, so a lower one may have been missed. Only the nearest neighbours are listed, so longer bonds may be left out.", "The remaining notes are on the crystal's structure and ground state.", "Learned potentials relaxed some other structures of this formula and put them higher, and DFT didn't calculate them, so one may still be lower."], "on_the_method": {"known_error": "This sort of defect wasn't checked systematically, but donors' levels deeper than 0.1 eV were 0.4 eV from measured ones on average, and anion vacancies' 0.6 eV; formation energies were 0.5 eV off for Schottky and Frenkel pairs, nearly all in halides, and a like calculation of neutral oxygen vacancies was 0.8 eV off."}}, "run_times": {"this_property": ["Our DFT code, r²SCAN single point (14 atoms, 3×3×3 k-mesh): 5 s on 4 vCPUs (AMD EPYC 9R45).", "Our DFT code, HSE06 single point with band energies (14 atoms, 4×4×4 k-mesh, bands at 1 k-point): 77 s on 16 vCPUs (Intel Xeon).", "Our DFT code, HSE06 single point (14 atoms, 4×4×4 k-mesh): 43 s on 16 vCPUs (Intel Xeon).", "Our DFT code, r²SCAN single point with band energies (14 atoms, 4×4×4 k-mesh, bands at 4 k-points): 20 s on 4 vCPUs (Intel Xeon).", "Our DFT code, r²SCAN DFPT permittivity and Born charges with their ground state (14 atoms, 3×3×3 k-mesh): 5.4 min on 4 vCPUs (Intel Xeon).", "Our DFT code, r²SCAN DFPT Γ-point phonons with their ground state (14 atoms, 3×3×3 k-mesh): 10 min on 16 vCPUs (Intel Xeon).", "pydefect, finite-size charge corrections, 28 runs: 2 to 3 s each on 4 vCPUs (Intel Xeon), summing to 61 s.", "Its runs, timed or not, include those on the perfect crystal, and any on an element, but not those behind its hull of competing phases."]}}